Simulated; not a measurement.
{"formula": "TiO2", "space_group": "P4_2/mnm", "property": "effective masses", "method": {"name": "r²SCAN without spin–orbit coupling or phonons, as the bare bands' conductivity masses, averaged over each edge's carriers at 300 K", "program": "The DFT code and BoltzTraP2 26.3.1", "known_error": "In our tests against HSE06 with spin–orbit coupling, r²SCAN's mean masses were 8% off for the electrons of 12 semiconductors and 13% off for the holes of nine, which were mostly too light."}, "notes": ["A carrier's mass is the harmonic mean over directions.", "The distance to the next band is the least at one k-point, among the states within 0.1 eV of the edge.", "The remaining notes are on the crystal's structure and ground state.", "A real form can lie above another if it is made at high pressure or temperature. DFT can also misrank two forms, as r²SCAN puts rutile above anatase, and hcp Co above bcc.", "The gap in r²SCAN is typically 20 to 30% too narrow, by our tests."], "values": {"electron_mass_mₑ": 1.0, "electron_masses_by_direction_mₑ": {"in the ab plane": 1.2, "along c": 0.89}, "electron_density_of_states_mass_mₑ": 2.4, "effective_density_of_conduction_states_at_300_K_per_cm3": 9.2e+19, "conduction_bottom_at": "Γ", "distance_to_the_next_conduction_band_eV": 0.0, "hole_mass_mₑ": 2.1, "hole_masses_by_direction_mₑ": {"in the ab plane": 1.9, "along c": 2.8}, "hole_density_of_states_mass_mₑ": 2.4, "effective_density_of_valence_states_at_300_K_per_cm3": 9.1e+19, "valence_top_at": "Γ", "distance_to_the_next_valence_band_eV": 0.48}, "measured": ["Measured on TiO2 (anatase, I41/amd): electron mass 1 m_e (approximate).", "Measured on TiO2 (anatase, I41/amd): electron mass 1 m_e (smallest effective mass, slightly oxygen-deficient).", "Measured on TiO2 (anatase, I41/amd): electron mass 1 m_e (single crystal).", "Measured on TiO2 (anatase, I41/amd): hole mass 0.8 m_e (298 K).", "Measured on TiO2 (anatase, I41/amd): hole mass 0.8 m_e."], "structure": {"cell": {"a": 4.597, "c": 2.953}, "sites": [["Ti", "2a", 0, 0, 0], ["O", "4f", 0.3046, 0.3046, 0]], "relaxed_in": "r²SCAN", "starting_structure": "a measured one from the Crystallography Open Database"}, "ground_state": {"method": "r²SCAN", "program": "dft", "energy_above_hull_meV_per_atom": 14, "magnetic_order": "none"}, "notes_on_the_results": {"notes": ["The remaining notes are on the crystal's structure and ground state.", "The crystal lies 14 meV per atom above another structure of this formula, a measured one (COD 7206075) in space group I4_1/amd."]}, "run_times": {"this_property": ["r²SCAN single point with band energies, 6 runs (6 atoms, 144 k-points): from 5 s (bands at 96 k-points) to 10 s (bands at 320 k-points) on 4 vCPUs, summing to 50 s.", "BoltzTraP2, band interpolation and Boltzmann transport (6 atoms, 6 bands, 789 irreducible k-points): 64 s on 4 vCPUs (AMD EPYC).", "Together these used 7.6 vCPU-minutes."]}}